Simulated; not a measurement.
{"formula": "Ba2SbAs2", "space_group": "P4/mbm", "property": "Bader charges", "method": {"name": "r²SCAN+rVV10, with Bader's analysis of the density", "program": "our DFT code", "known_error": "In our tests on over 100 crystals, our DFT code's and VASP's mean charges of an element differed by 0.01 e in the median, and by about 0.3 e at most, in perchlorates, where our DFT code's match a calculation with all the electrons."}, "notes": ["A Bader charge is not an oxidation state: in a salt it's usually smaller, and in an alloy it also counts how the atoms share the space.", "Our own script averages the atoms' charges, and gives any maximum of the density on a bond between two like atoms of a non-metal or metalloid to those atoms.", "Electrons between the atoms, as in an electride, count as an atom's unless the density has a maximum there.", "The values leave out spin–orbit coupling."], "structure": {"cell": {"a": 8.007, "c": 4.793}, "sites": [["Ba", "4g", 0.1837, 0.6837, 0], ["Sb", "2b", 0, 0, 0.5], ["As", "4h", 0.3897, 0.8897, 0.5]], "relaxed_in": "r²SCAN+rVV10", "starting_structure": "a calculated one from the Alexandria database"}, "values": {"mean_charges_e": {"Ba": 1.27, "Sb": -0.67, "As": -0.93}, "mean_basin_volumes_Å3": {"Ba": 27.4, "Sb": 39.2, "As": 29.8}}, "ground_state": {"method": "r²SCAN+rVV10", "program": "our DFT code", "energy_above_hull_meV_per_atom": 87, "magnetic_order": "none"}, "run_times": {"this_property": ["Our DFT code, r²SCAN+rVV10 single point with Bader charges (10 atoms, 300 k-points): 23 s on 4 vCPUs (AMD EPYC)."]}}